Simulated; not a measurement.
{"property": "how strain changes a hop's barrier", "host": "zinc-blende ZnS", "formula": "ZnS", "defect": "an interstitial W", "symbol": "W_i", "method": "Plane-wave PAW DFT, in a supercell of 256 sites with one k-point away from Γ, Gaussian smearing of 0.01 eV and no symmetry, at 0 K and without vibrations, dispersion or spin–orbit coupling. The starts are the lowest form and the highest saddle of the lowest path for long-range travel that a search with elastic bands had found in r²SCAN, without strain and with an older build. r²SCAN relaxed the atoms to 0.005 eV/Å without strain, and to 0.01 at each strain of the series. The saddle, to twice those forces, came from a minimum-mode search that tested its curvature and order once but not its ends, and was mostly followed by relaxations across that mode and our own Newton steps along it. HSE06 and PBEsol each moved the atoms again, without strain. Each method has its own lattice and elastic constants, and its cutoff's middle is 450 eV in r²SCAN, 390 eV in HSE06 and 390 eV in PBEsol. Each relaxed cell was searched for lower electronic states, with an open shell's net spin held. A strained one starts from the unstrained structure and magnetic order, so another form may come lower under strain. Dipoles come from the stress less the perfect supercell's, averaged over the defect's own symmetry.", "no_result": "In this supercell r²SCAN's search didn't end on that hop's saddle, above its lowest form.", "run_times": ["r²SCAN relaxation and search for lower states of the perfect supercell, in the DFT code (256 atoms): 191 s on 32 vCPUs (AMD EPYC).", "r²SCAN relaxation and search for lower states, in the DFT code (257 atoms): 650 s on 32 vCPUs (AMD EPYC 9755).", "r²SCAN relaxations and searches for lower states under strain of the perfect supercell, in the DFT code, 5 runs (256 atoms): 532 to 923 s each on 32 vCPUs (AMD EPYC, Intel Xeon).", "r²SCAN relaxations and searches for lower states under strain, in the DFT code (257 atoms): 3,604 s on 32 vCPUs (Intel Xeon 6975P-C).", "r²SCAN saddle search and search for lower states, in the DFT code (257 atoms): 6,281 s on 32 vCPUs (Intel Xeon 6975P-C).", "r²SCAN saddle searches and searches for lower states under strain, in the DFT code (257 atoms): 7,410 s on 32 vCPUs (Intel Xeon 6975P-C).", "HSE06 relaxation and search for lower states of the perfect supercell, in the DFT code (256 atoms): 50 s on one H200.", "HSE06 relaxation and search for lower states, in the DFT code (257 atoms): 63 s on one H100.", "HSE06 saddle search and search for lower states, in the DFT code (257 atoms): 138 s on one H100.", "PBEsol relaxation and search for lower states of the perfect supercell, in the DFT code (256 atoms): 278 s on 16 vCPUs (Intel Xeon).", "PBEsol relaxation and search for lower states, in the DFT code (257 atoms): 293 s on 16 vCPUs (Intel Xeon 6975P-C).", "PBEsol saddle search and search for lower states, in the DFT code (257 atoms): 1,134 s on 16 vCPUs (Intel Xeon 6975P-C)."]}